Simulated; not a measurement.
{"formula": "ScTaO4", "space_group": "Pnc2", "property": "pair of antisites", "of": {"defect": "Sc and Ta on each other's sites", "charge": 0}, "method": {"name": "r²SCAN supercell, relaxed in a fixed cell", "program": "dft", "known_error": "It wasn't checked against measurement; in our tests larger cells changed it by up to 0.52 eV, and may change it by more where the two atoms aren't neighbours or leave their sites."}, "notes": ["Two nearby atoms of unlike elements, from among Sc and Ta, were exchanged in a supercell of 96 atoms that repeats every 11.1 Å, and all atoms were relaxed in the fixed cell.", "Only the neutral defect was calculated, though in a crystal with a gap a charged one may cost less.", "The values leave out spin–orbit coupling.", "The remaining notes are on the crystal's structure and ground state.", "In a wide-gap oxide of Ti, V, Nb, Ta, Mo or W, the gap in r²SCAN is typically 0 to 15% below the measured edge of absorption, by our tests."], "structure": {"cell": {"a": 5.141, "b": 4.781, "c": 5.686}, "sites": [["Sc", "2a", 0, 0, 0], ["Ta", "2b", 0.5, 0, 0.354], ["O", "4c", 0.1862, 0.212, 0.2857], ["O", "4c", 0.342, 0.738, 0.5638]], "relaxed_in": "r²SCAN", "starting_structure": "a calculated one from the Alexandria database"}, "values": {"energy_to_exchange_two_nearby_atoms_eV": 0.5}, "ground_state": {"method": "r²SCAN", "program": "dft", "energy_above_hull_meV_per_atom": 17, "magnetic_order": "none"}, "notes_on_the_results": {"notes": ["The cheapest pair is Sc–Ta (3.61 Å), whose exchange takes 0.50 eV.", "The mean distance to the atoms that were nearest to each site goes from 2.11 to 2.00 Å with Ta on Sc's site (6 O, which end at 1.86 to 2.10 Å) and from 1.93 to 2.08 Å with Sc on Ta's site (4 O, which end at 2.00 to 2.21 Å).", "The crystal's gap in r²SCAN is 4.15 eV, and the swap leaves no level deep in it, and no free electrons or holes.", "A learned potential (PET-OMat) gave DFT its first guesses, and found no other low minimum by pushing the atoms around this pair, leaving aside any in which it goes back. Also relaxed: Sc–Ta (3.26 Å), 0.13 eV higher.", "The remaining notes are on the crystal's structure and ground state.", "The crystal lies 17 meV per atom above another structure of this formula, one from the Materials Project in space group P2/c."]}, "run_times": {"this_property": ["The learned potential PET-OMat, relaxations of a supercell with an antisite pair (96 atoms, 2 defect positions): 63 s on 16 vCPUs (AMD EPYC).", "r²SCAN relaxation in a fixed cell, 3 runs (96 atoms, 4 k-points): from 19 s (5 steps) to 29 s (6 steps) on 16 vCPUs (AMD EPYC), summing to 73 s.", "r²SCAN single point, 6 runs (96 atoms): from 17 s (4 k-points, spin-polarised) to 55 s (16 k-points) on 16 vCPUs (AMD EPYC), summing to 3.3 min.", "r²SCAN single point, 2 runs (12 atoms): 5 s (32 k-points) and 6 s (128 k-points) on 4 vCPUs (AMD EPYC).", "Together these used 90 vCPU-minutes.", "Its runs, timed or not, include those on the perfect crystal."]}}